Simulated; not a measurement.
{"formula": "CsBiGeS4", "space_group": "P2_1/c", "property": "relaxed structure and ground state", "method": {"name": "PBEsol", "program": "dft", "in_general": "The crystal is relaxed with density functional theory in a plane-wave PAW code, using PBEsol, a GGA functional, with spin. DFT starts from a learned potential's guess (PET-MAD or PET-OMat) where that lies near the starting structure, and from the starting structure too where the guess goes far. A few collinear magnetic orders are tried wherever a moment survives, and the relaxation keeps the starting symmetry unless such an order lowers it. All this is at 0 K, for perfectly ordered crystals, without zero-point energy, spin–orbit coupling, a Hubbard U or long-range dispersion forces.", "caveats": ["Spin–orbit coupling, which is left out, may narrow this gap. In our tests on 266 insulators with bismuth, pooled over methods from PBE and r²SCAN to hybrids and G₀W₀, it took 0.45 eV off the gap in the median, and up to 1.7."]}, "values": {"volume_Å3_per_atom": 28.03, "density_g_per_cm3": 4.59, "formation_energy_eV_per_atom": -0.688, "band_gap_eV": 1.74, "least_direct_gap_eV": 1.85, "magnetic_order": "none"}, "structure": {"cell": {"a": 6.553, "b": 6.784, "c": 19.108, "beta": 112.5}, "sites": [["Cs", "4e", 0.2051, 0.2535, 0.4674], ["Bi", "4e", 0.3171, 0.7155, 0.2761], ["Ge", "4e", 0.1188, 0.2308, 0.6647], ["S", "4e", 0.143, 0.1674, 0.7823], ["S", "4e", 0.2346, 0.7569, 0.4091], ["S", "4e", 0.3139, 0.5106, 0.1426], ["S", "4e", 0.2972, 0.0016, 0.1518]], "relaxed_in": "PBEsol", "starting_structure": "a measured one from the Crystallography Open Database", "before_relaxation": {"space_group": "P2_1/c", "cell": {"a": 6.547, "b": 6.928, "c": 18.888, "beta": 110.17}, "sites": [["Cs", "4e", 0.2272, 0.2452, 0.4649], ["Bi", "4e", 0.3212, 0.6867, 0.2776], ["Ge", "4e", 0.1243, 0.2187, 0.6595], ["S", "4e", 0.1519, 0.1623, 0.779], ["S", "4e", 0.2212, 0.7455, 0.409], ["S", "4e", 0.2991, 0.5276, 0.1351], ["S", "4e", 0.3047, 0.0183, 0.148]]}}, "measured": ["Measured at 153 K: a = 6.547 Å, b = 6.928 Å, c = 18.888 Å and β = 110.17° (Yao et al., Inorganic Chemistry, 2002; COD 4319065). The relaxed volume is 2.4% smaller. In the measured cell, the relaxed fractional coordinates put every atom within 0.21 Å of its measured place."], "notes_on_the_results": {"notes": ["Relaxed CsBiGeS₄: space group P2_1/c, 28 atoms in the primitive cell, 28.03 Å³ per atom, 4.59 g/cm³", "Neighbours: Cs has 8 S at 3.44 to 3.73 Å [1 more S at 4.37 Å]. Bi has 7 S at 2.78 to 3.06 Å. Ge has 4 S (1 at 2.20, 2 at 2.22 and 1 at 2.23 Å) [GeS₄ tetrahedron, angles 102 to 117°]. S1 has 1 Ge at 2.23 Å, 2 Bi at 2.86 and 2.90 Å and 1 Cs at 3.44 Å. S2 has 1 Ge at 2.20 Å, 1 Bi at 2.81 Å (Ge–S–Bi 87°) and 3 Cs (1 at 3.52, 1 at 3.58 and 1 at 3.62 Å). S3 and S4 have 1 Ge at 2.22 Å, 2 Bi at 2.78 to 3.06 Å and 2 Cs at 3.62 to 3.73 Å. The shortest Bi–Ge distance is 3.45 Å.", "Formation energy: −0.688 eV per atom, from bcc Cs (space group Im-3m), rhombohedral Bi (space group R-3m), Ge (space group Fd-3m) and orthorhombic S₈ (space group Fddd).", "Magnetism: no moments survive from a start with parallel spins.", "Band gap (PBEsol): 1.74 eV, indirect, from a point near k = (0.21, 0.17, 0.25) to the zone-boundary point k = (0.5, 0, −1). The least direct gap is 1.85 eV, at the zone-boundary point k = (0.5, 0, −1). Spin–orbit coupling, which is left out, may narrow this gap. In our tests on 266 insulators with bismuth, pooled over methods from PBE and r²SCAN to hybrids and G₀W₀, it took 0.45 eV off the gap in the median, and up to 1.7. Here k is in the reciprocal axes of the conventional cell."]}, "run_times": {"this_calculation": ["PBEsol single point (28 atoms, 12 k-points, spin-polarised): 41 s on 4 vCPUs (Intel Xeon).", "PBEsol single point (28 atoms, 60 k-points): 11 s on 16 vCPUs (AMD EPYC).", "PBEsol relaxation (28 atoms, 12 k-points, 7 steps): 10 s on 16 vCPUs (AMD EPYC).", "PBEsol single point with band energies, 2 runs (28 atoms, 12 k-points): 14 s (bands at 27 k-points) and 36 s (bands at 58 k-points) on 16 vCPUs.", "Together these used 22 vCPU-minutes."]}}